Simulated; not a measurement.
{"formula": "La2Sc2O5", "space_group": "Imma", "property": "surface energy and work function", "of": {"face": "(0 1 1)", "termination": "half a plane of ScO2, with La at 0.64 Å beneath it as cut"}, "method": {"name": "r²SCAN on a slab", "program": "dft", "known_error": "In our r²SCAN tests, work functions were 0.2 eV too low on average and up to 0.7 (37 faces of 16 crystals), and five elements' mean surface energies within 21% of measurement; compounds' are untested."}, "notes": ["The surface stress is rough: in our test on one face of a metal, it went from 0.8 to 1.9 N/m with the mesh and the thickness.", "The cut leaves half of one plane on each side, and a face that ends in a whole plane can have very different values.", "The cut breaks 16.5 La–O (2.52 to 2.79 Å) and 10.3 Sc–O (2.08 to 2.10 Å) bonds per nm², for the two new faces together.", "The slab is bare and stoichiometric. A learned potential (PET-OMat) chose its cut and starting positions, from which r²SCAN relaxed it, with its middle held. A reconstruction may have been missed, and no other thickness was tried."], "caution": "Some of these results are doubtful; see the notes after them.", "structure": {"cell": {"a": 5.679, "b": 16.075, "c": 5.738}, "sites": [["La", "8h", 0, 0.1278, 0.4915], ["Sc", "4a", 0, 0, 0], ["Sc", "4e", 0, 0.25, 0.9809], ["O", "4c", 0.25, 0.25, 0.25], ["O", "8g", 0.25, 0.0313, 0.25], ["O", "8h", 0, 0.1257, 0.9067]], "relaxed_in": "r²SCAN", "starting_structure": "a calculated one from the Alexandria database", "slab": {"atoms": 72, "thickness_A": 10.8, "surface_cell": {"a": 5.68, "b": 17.07, "gamma": 90.0}}}, "values": {"surface_energy_J_per_m2": 1.45, "work_function_eV": 2.72, "tensile_surface_stress_averaged_over_directions_N_per_m": -0.2, "outer_atoms_move_out_from_slab_middle_A": {"O": {"least": -1.68, "greatest": -0.56}, "Sc": -0.13}}, "ground_state": {"method": "r²SCAN", "program": "dft", "energy_above_hull_meV_per_atom": 88, "magnetic_order": "none"}, "notes_on_the_results": {"notes": ["Relaxing forms new La–O bonds of 2.31 Å in place of severed ones.", "It moves O atoms by up to 2.0 Å, so the values are of a face that has rearranged, and may no longer end as it was cut.", "Another cut of this face gives 1.38 J/m².", "The remaining notes are on the crystal's structure and ground state.", "The ground state's bands, in r²SCAN, touch or overlap only slightly, and that functional can close a real gap."]}, "run_times": {"this_property": ["The learned potential PET-OMat, first guess at the structure, which DFT may not use (18 atoms): 8 s on 4 vCPUs (AMD EPYC).", "The learned potential PET-OMat, screening and relaxations of candidate slabs, 4 runs (at most 112 atoms): from 2.8 min (1 face) to 12 min (14 faces) on 16 vCPUs (AMD EPYC), summing to 22 min.", "r²SCAN relaxation in a fixed cell, 5 runs (cell with vacuum): from 84 s (54 atoms, 25 k-points, 7 steps) to 4.2 min (72 atoms, 21 k-points, 9 steps) on 16 vCPUs, summing to 16 min.", "r²SCAN single point, 2 runs: 78 s (18 atoms, 833 k-points) and 11 min (54 atoms, 49 k-points, cell with vacuum) on 4 vCPUs.", "r²SCAN single point, 8 runs: from 67 s (36 atoms, 420 k-points) to 4.8 min (72 atoms, 35 k-points, cell with vacuum) on 16 vCPUs, summing to 17 min.", "r²SCAN single point with band energies (54 atoms, 49 k-points, bands at 13 k-points, cell with vacuum): 6 s on one H100 GPU.", "Together these used 16 vCPU-hours and 6 s of an H100.", "These runs were for 5 cuts of its faces together."]}}